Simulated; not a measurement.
{"formula": "SrFeAlO4", "space_group": "I-4", "property": "relaxed structure and formation energy", "method": {"name": "r²SCAN+U (U = 2.5 eV on Fe)", "program": "dft", "known_error": "On oxides and halides with a U in our tests, it missed measured formation enthalpies by 0.03 eV per atom and volumes by 1% on average. Its competing phases and elements may have used any of our builds. Put on one zero, their energies agreed within 0.13 meV per atom in nine of ten, but about one magnetic run in fifty ended in another state."}, "notes": ["A learned potential took the relaxation's first steps, and DFT finished it. No distortion of lower symmetry was looked for, except any that an order of spins or orbitals brings, so the crystal may be unstable against one.", "The hull is built from a list of measured and predicted phases of these elements, in the same method. Most of those were relaxed by a learned potential and then loosely by DFT, which in a few left the potential's cell as it was.", "The energies of the metals with a U, and of O₂, F₂ and Cl₂, each have a shift that is fitted to measured formation enthalpies.", "The formation energy is relative to fcc Sr (ferromagnetic in r²SCAN, unlike the real metal; the moments lower that metal by about 8 meV per Sr atom), Fe's fitted energy, fcc Al and O₂'s fitted energy.", "Our list of phases has no other structure of this formula, so none was compared.", "Its gap is called direct or indirect in the zone of the magnetic cell, which is twice as large as the crystal's primitive cell and folds its bands.", "In our tests on oxides, the gap in r²SCAN with a U missed measured ones by 0.5 eV on average, and was about as often too wide as too narrow.", "r²SCAN+U can choose the wrong magnetic order, or give one to a crystal that really has none."], "values": {"formation_energy_eV_per_atom": -2.676, "energy_above_hull_meV_per_atom": 108, "band_gap_eV": 3.2, "gap_is_direct": false, "least_direct_gap_eV": 3.21, "density_g_per_cm3": 3.72, "volume_Å3_per_atom": 14.97, "magnetic_order": "antiferromagnetic", "kind_of_order_is_decided_in_this_method": true, "net_moment_μB_per_formula_unit": 0.0, "dimensions_of_bonding": 3, "is_polar": false, "nearest_neighbours_Å": {"Al–O": 1.77, "Fe–O": 1.87, "Sr–O": 2.53}, "neighbours": {"Sr": "8 O (4 at 2.53 and 4 at 3.09 Å)", "Fe": "4 O at 1.87 Å [FeO₄ tetrahedron, angles 103 to 124°]", "Al": "4 O at 1.77 Å [AlO₄ tetrahedron, angles 106 to 116°]", "O": "1 Al at 1.77 Å, 1 Fe at 1.87 Å (Al–O–Fe 126°) and 2 Sr at 2.53 and 3.09 Å"}, "shortest_distances_of_other_pairs_Å": {"Sr–Fe": 3.24, "Fe–Al": 3.24, "Sr–Al": 3.64}, "lowest_mixture_of_other_formulas": [{"formula": "SrAl2O4", "space_group": "P2_1", "share_of_atoms": 0.5, "formation_energy_eV_per_atom": -3.408, "structure_is_from": "the Materials Project"}, {"formula": "Sr2Fe2O5", "space_group": "Ima2", "share_of_atoms": 0.321, "formation_energy_eV_per_atom": -2.415}, {"formula": "Fe2O3", "space_group": "R-3c", "share_of_atoms": 0.179, "formation_energy_eV_per_atom": -1.703, "structure_is_from": "the Materials Project"}], "energy_above_that_mixture_meV_per_atom": 108}, "structure": {"cell": {"a": 5.365, "c": 7.281}, "sites": [["Sr", "2a", 0, 0, 0], ["Fe", "2c", 0, 0.5, 0.25], ["Al", "2b", 0, 0, 0.5], ["O", "8g", 0.152, 0.2333, 0.3708]], "relaxed_in": "r²SCAN+U (U = 2.5 eV on Fe)", "before_relaxation": {"source": "a calculated one from the Alexandria database", "space_group": "I-4", "cell": {"a": 5.371, "c": 7.637}, "sites": [["Sr", "2a", 0, 0, 0], ["Fe", "2c", 0, 0.5, 0.25], ["Al", "2b", 0, 0, 0.5], ["O", "8g", 0.1498, 0.2377, 0.3756]]}}, "notes_on_the_results": {"notes": ["Through its 8 O, Sr shares edges with 4 Fe and 2 Al, and corners with 8 Sr and 4 Al. Through its 4 O, Fe shares edges with 4 Sr, and corners with 4 Al. Through its 4 O, Al shares edges with 2 Sr, and corners with 4 Sr and 4 Fe.", "Occupations of the d shells' natural orbitals, out of 1 for each spin, with U = 2.5 eV on Fe: Fe, majority 1.00, 0.99 × 4 and minority 0.25, 0.21 × 2, 0.13, 0.11."]}, "run_times": {"relaxation_and_ground_state": ["The learned potential PET-OMat, first guess at the structure, which DFT may not use (7 atoms): 9 s on 4 vCPUs (AMD EPYC).", "r²SCAN+U single point, 10 runs (spin-polarised): from 8 s (7 atoms, 108 k-points) to 22 s (28 atoms, 32 k-points, light settings) on 4 vCPUs (AMD EPYC), summing to 2.2 min.", "r²SCAN+U single point, 2 runs (14 atoms, spin-polarised): 8 s (64 k-points, light settings) and 15 s (192 k-points) on 16 vCPUs (AMD EPYC).", "r²SCAN+U relaxation (7 atoms, 108 k-points, spin-polarised, 6 steps): 17 s on 4 vCPUs (AMD EPYC).", "r²SCAN+U single point (7 atoms, 108 k-points, light settings): 6 s on 4 vCPUs (AMD EPYC).", "r²SCAN+U single point with band energies, 2 runs (14 atoms, 192 k-points, spin-polarised): 20 s (bands at 50 k-points) and 30 s (bands at 78 k-points) on 16 vCPUs (AMD EPYC).", "Together these used 31 vCPU-minutes."]}}